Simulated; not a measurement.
{"formula": "RbHgFe2Br8", "space_group": "P-1", "property": "altermagnetism and spin splitting", "method": {"name": "r²SCAN+U+rVV10 (U = 2.5 eV on Fe)", "program": "dft", "known_error": "Its classing of a given order agreed with a second analysis for all 137 antiferromagnets in our tests, so it is as sure as the calculated order and structure."}, "notes": ["These values belong to the calculated collinear order, which may well not be the real one, and another order would have others.", "In the calculated order, spins are opposed in all of the Fe2–Fe2 pairs at 5.16 Å and in none of the Fe1–Fe4 pairs at 5.24 Å. An element's sites are numbered as they come in the structure. The real crystal's pattern can be another.", "The values leave out spin–orbit coupling.", "The remaining notes are on the crystal's structure and ground state.", "In our tests on five chlorides and bromides, the gap in r²SCAN with a U was up to 1.5 eV too narrow.", "r²SCAN+U+rVV10 can choose the wrong magnetic order, or give one to a crystal that really has none.", "With a U, an order of the d orbitals can distort a crystal far more than it really does."], "structure": {"cell": {"a": 6.568, "b": 12.751, "c": 20.094, "alpha": 77.12, "beta": 88.39, "gamma": 77.77}, "sites": [["Rb", "2i", 0.079, 0.8435, 0.2511], ["Rb", "2i", 0.4025, 0.6271, 0.7499], ["Hg", "1a", 0, 0, 0], ["Hg", "1e", 0.5, 0.5, 0], ["Hg", "2i", 0.2717, 0.8061, 0.4927], ["Fe", "2i", 0.0119, 0.3607, 0.8923], ["Fe", "2i", 0.2126, 0.3893, 0.6084], ["Fe", "2i", 0.2569, 0.1306, 0.3838], ["Fe", "2i", 0.4462, 0.1533, 0.1151], ["Br", "2i", 0.1188, 0.6498, 0.4016], ["Br", "2i", 0.1199, 0.1507, 0.9069], ["Br", "2i", 0.1237, 0.2493, 0.2789], ["Br", "2i", 0.1417, 0.634, 0.9932], ["Br", "2i", 0.1433, 0.129, 0.5018], ["Br", "2i", 0.1526, 0.0714, 0.1228], ["Br", "2i", 0.1638, 0.5763, 0.6078], ["Br", "2i", 0.1648, 0.5841, 0.216], ["Br", "2i", 0.325, 0.9351, 0.3717], ["Br", "2i", 0.3302, 0.3443, 0.1099], ["Br", "2i", 0.3431, 0.417, 0.8882], ["Br", "2i", 0.3463, 0.9228, 0.7862], ["Br", "2i", 0.3701, 0.8457, 0.6108], ["Br", "2i", 0.3749, 0.2821, 0.711], ["Br", "2i", 0.3946, 0.3664, 0.5055], ["Br", "2i", 0.4091, 0.8626, 0.9915]], "relaxed_in": "r²SCAN+U+rVV10 (U = 2.5 eV on Fe)", "starting_structure": "a calculated one from the Alexandria database"}, "values": {"is_altermagnet": false, "largest_spin_moment_within_a_sphere_μB": 3.88, "best_other_order_less_best_altermagnet_meV_per_magnetic_atom": -5.4}, "ground_state": {"method": "r²SCAN+U+rVV10", "program": "dft", "energy_above_hull_meV_per_atom": 70, "magnetic_order": "antiferromagnetic"}, "notes_on_the_results": {"notes": ["It isn't an altermagnet, since an inversion takes one spin's atoms to the other's, which makes the two spins' bands the same at every k-point. Of the orders that were searched, the best altermagnet lies 5.4 meV per Fe higher.", "The remaining notes are on the crystal's structure and ground state.", "The crystal's relaxation began in space group C2/m with 12 atoms in the primitive cell, and didn't keep that symmetry."]}}